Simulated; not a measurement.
{"formula": "Ti5Ru4Au", "space_group": "P4/mmm", "property": "Mössbauer parameters", "of": {"nucleus": "197Au"}, "method": {"name": "r²SCAN", "program": "dft", "known_error": "Those of linear gold(I) were 11 to 38% too small, and those of square-planar gold(III) up to 1.9 mm/s off, most of all where the measured one is near zero."}, "notes": ["Spin–orbit coupling is left out, which can move the gradients at and beside Au. In our tests it moved some heavy elements' by next to nothing, and Bi's in Bi₂Se₃ by over half.", "The line was fitted to shifts from −1.47 to +2.45 mm/s, so one outside that range may be further off."], "values": {"sites": {"Au": {"isomer_shift_mm_per_s": null, "quadrupole_splitting_mm_per_s": -0.39, "Vzz_1e21_V_per_m2": -3.72, "asymmetry": 0, "Vzz_axis": "along c"}}}, "structure": {"cell": {"a": 3.058, "c": 16.003}, "sites": [["Ti", "1a", 0, 0, 0], ["Ti", "2g", 0, 0, 0.1919], ["Ti", "2g", 0, 0, 0.3839], ["Ru", "2h", 0.5, 0.5, 0.0959], ["Ru", "2h", 0.5, 0.5, 0.2888], ["Au", "1d", 0.5, 0.5, 0.5]], "relaxed_in": "r²SCAN", "starting_structure": "a calculated one from the Alexandria database"}, "ground_state": {"method": "r²SCAN", "program": "dft", "energy_above_hull_meV_per_atom": 47, "magnetic_order": "none"}, "notes_on_the_results": {"notes": ["The parameters are for atoms at rest. Velocities are for the γ ray of 77.3 keV. The splitting has the sign of eQVzz, for the ground level's tabulated quadrupole moment Q of +547 mb (Stone, IAEA, INDC(NDS)-0833, 2021).", "At Au the isomer shift comes out as +4.65 mm/s.", "By Löwdin's projections in the DFT code, Au's d orbitals hold 9.59 electrons, and dxy + dx²−y² − (dxz + dyz)/2 − dz² is 0.00, with z along the axis of Vzz. These counts move charge from anions to cations, so they compare only between sites with like neighbours, and to about 0.03 electron. A positive imbalance makes Vzz more positive, but uneven p orbitals, which aren't counted, often outweigh it.", "The isomer shift is against a source in Pt, from the density at the nucleus by a straight line that is fitted to the measured shifts of 12 sites. It misses those by nearly a fifth of their range, so the shift isn't given as a value."]}, "run_times": {"this_property": ["r²SCAN single point with electric field gradients (10 atoms, 2,646 k-points): 2.4 min on 4 vCPUs (Intel Xeon).", "r²SCAN single point with electric field gradients on a coarser k-mesh as a check (10 atoms, 1,350 k-points): 68 s on 4 vCPUs (Intel Xeon).", "r²SCAN single point (10 atoms, 576 k-points): 29 s on 4 vCPUs (AMD EPYC).", "Together these used 16 vCPU-minutes."]}}